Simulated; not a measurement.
{"formula": "Sn4SbTe3", "space_group": "I4/mmm", "property": "optical response and colour of a metal", "method": {"name": "r²SCAN+rVV10", "program": "dft", "known_error": "In our tests on 21 metals, its reflectance near 633 nm missed the measured one by 4 percentage points in the median, but by 19 to 28 in copper, TiN and AuAl₂, and in an earlier test by 38 in VN."}, "notes": ["The spectrum is that of independent particles, without local fields or spin–orbit coupling. The free electrons' damping isn't calculated, but taken as 0.1 eV. The transitions between bands are smeared by 0.1 eV, and their lifetimes, which would smooth peaks and dips, are left out.", "A reflectance is a flat surface's at normal incidence, and the colour is that of its mirror reflection in daylight. They and ε are means over polarisations. The film is free-standing and has that mean ε, and the sunlight is AM1.5G. The sphere is far smaller than the wavelength, and a value for a range is a mean over photon energy.", "The lowest plasmon is taken as the first energy at which ε₁ rises through zero with an ε₂ under 2, or under 5 if that zero is sharp. The strongest peak of energy loss can lie far higher. Over 8 eV ε₁ often grazes zero, so the plasmon can be many eV wide, and another zero could have counted. Its energy hasn't been tested against measurement."], "values": {"unscreened_plasma_energy_of_free_electrons_eV": 4.18, "least_unscreened_plasma_energy_over_polarisations_eV": 2.96, "polarisation_of_plasmon_and_onset": "across c", "lowest_plasmon_eV": 14.86, "interband_onset_eV": null, "reflectance_percent": {"450 nm": 75, "550 nm": 72, "633 nm": 75, "650 nm": 75}, "permittivity_at_633_nm": {"ε1": -24, "ε2": 39}, "interband_ε2": {"0.5 eV": 57, "0.75 eV": 31, "1 eV": 34, "1.25 eV": 66, "1.5 eV": 68, "2 eV": 36, "3 eV": 12, "5 eV": 2.4}, "plasmonic_quality_−ε1/ε2_at_633_nm": 0.62, "colour_CIELAB": {"L*": 88, "a*": 2, "b*": -1, "C*": 3}, "sunlight_absorbed_by_an_opaque_piece_percent": 29, "daylight_through_a_10_nm_film_percent": 12, "width_of_hyperbolic_range_eV": 0.0, "absorption_of_a_small_sphere_in_water_um2_per_um3": {"400 to 700 nm": 8.1, "700 to 1350 nm": 2.1}, "mean_interband_ε2_from_800_to_2500_nm": 49}, "structure": {"cell": {"a": 6.233, "c": 12.616}, "sites": [["Sn", "4c", 0, 0.5, 0], ["Sn", "4e", 0, 0, 0.2428], ["Sb", "2a", 0, 0, 0], ["Te", "2b", 0, 0, 0.5], ["Te", "4d", 0, 0.5, 0.25]], "relaxed_in": "r²SCAN+rVV10", "starting_structure": "a calculated one from the Alexandria database"}, "ground_state": {"method": "r²SCAN+rVV10", "program": "dft", "energy_above_hull_meV_per_atom": 22, "magnetic_order": "none"}, "notes_on_the_results": {"notes": ["The free electrons' plasma energy is 4.18 eV (4.7 across c and 3.0 along c). The plasmon is given for light polarised across c, where the crystal conducts best. That polarisation's ε₁ first rises through zero at 0.85 eV, but with an ε₂ of 35 that is too damped to count as a plasmon. The lowest zero that is sharp, or has little loss, is the plasmon at 14.86 eV.", "Up to 8 eV, the mean ε₂ of the transitions between bands has local peaks of 73 at 1.4 eV and 6.0 at 6.3 eV. For light polarised across c, the ε₂ of the transitions between bands is already over 1 at 0.3 eV, the lowest energy that is looked at, so no onset is given. A clear window, in which it stays under 1 just above the plasmon, is looked for only where the plasmon lies under 5 eV.", "At 633 nm, depending on the polarisation, it reflects 74% across c and 77% along c, a contrast of 3 points.", "Between 0.5 and 5 eV, a small sphere of it in water absorbs with its most prominent peak at 4.74 eV, where its cross-section for each volume is 215 μm² per μm³ and ε is −3.4 + 2.2i. The sphere's plasmon needs ε₁ near −3.5 and a small ε₂.", "From 0.35 eV to 0.84 eV, ε₁ is negative for one polarisation and positive for another. But to count as hyperbolic it has to be larger in size than ε₂ in both, and no such range is 0.05 eV wide. Within that stretch it comes nearest at 0.63 eV, where ε is −25 + 55i across c and 15 + 31i along c."]}, "run_times": {"this_property": ["r²SCAN+rVV10 single point with independent-particle optics (8 atoms, 245 k-points, 127 bands, k·p interpolation between the k-points): 86 s on 4 vCPUs (AMD EPYC)."]}}